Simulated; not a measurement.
{"formula": "Mg6Pd5As", "space_group": "Immm", "property": "relaxed structure and formation energy", "method": {"name": "r²SCAN", "program": "dft", "known_error": "On alloys and other crystals with few anions or none in our tests, it missed measured formation enthalpies by 0.05 eV per atom and volumes by 1.5% on average. Its competing phases and elements may have used any of our builds. Put on one zero, their energies agreed within 0.13 meV per atom in nine of ten, but about one magnetic run in fifty ended in another state."}, "notes": ["A learned potential took the relaxation's first steps, and DFT finished it. No distortion of lower symmetry was looked for, except any that an order of spins or orbitals brings, so the crystal may be unstable against one.", "The hull is built from a list of measured and predicted phases of these elements, in the same method. Most of those were relaxed by a learned potential and then loosely by DFT, which in a few left the potential's cell as it was.", "In our tests the cohesive energies of 22 transition metals missed by 0.4 eV per atom on average, and a compound carries its elements' errors in proportion.", "The states at the Fermi level are averaged over about 0.1 eV.", "A label such as Mg1 counts that element's sites, in the structure's order.", "The formation energy is relative to hcp Mg, fcc Pd (ferromagnetic in r²SCAN, unlike the real metal; the moments lower that metal by about 10 meV per Pd atom) and black As (not its usual form).", "Our list of phases has no other structure of this formula, so none was compared."], "structure": {"cell": {"a": 4.403, "b": 6.563, "c": 13.435}, "sites": [["Mg", "4g", 0, 0.2407, 0], ["Mg", "8l", 0, 0.2536, 0.3317], ["Pd", "2b", 0, 0.5, 0.5], ["Pd", "4i", 0, 0, 0.1655], ["Pd", "4j", 0.5, 0, 0.3288], ["As", "2c", 0.5, 0.5, 0]], "relaxed_in": "r²SCAN", "before_relaxation": {"source": "a calculated one from the Alexandria database", "space_group": "Immm", "cell": {"a": 4.471, "b": 6.555, "c": 13.599}, "sites": [["Mg", "4g", 0, 0.2403, 0], ["Mg", "8l", 0, 0.2543, 0.3306], ["Pd", "2b", 0, 0.5, 0.5], ["Pd", "4i", 0, 0, 0.1658], ["Pd", "4j", 0.5, 0, 0.3314], ["As", "2c", 0.5, 0.5, 0]]}}, "values": {"formation_energy_eV_per_atom": -0.654, "energy_above_hull_meV_per_atom": 70, "cohesive_energy_eV_per_atom": 3.46, "band_gap_eV": 0.0, "states_at_fermi_level_per_eV_per_atom": 0.31, "unenhanced_sommerfeld_coefficient_mJ_per_K2_per_mol_of_atoms": 0.73, "density_g_per_cm3": 6.44, "volume_Å3_per_atom": 16.18, "magnetic_order": "none", "dimensions_of_bonding": 3, "is_polar": false, "nearest_neighbours_Å": {"Mg–Pd": 2.7, "Mg–As": 2.78}, "neighbours": {"Mg1": "6 Pd (2 at 2.71, 2 at 2.73 and 2 at 2.86 Å), 2 As at 2.78 Å and 5 Mg at 3.16 Å", "Mg2": "7 Pd at 2.70 to 2.79 Å, 1 As at 2.81 Å and 6 Mg at 3.11 to 3.33 Å", "Pd1": "8 Mg (4 at 2.71 and 4 at 2.78 Å) and 4 Pd at 3.13 Å", "Pd2": "8 Mg (6 at 2.73 and 2 at 2.79 Å) and 4 Pd (2 at 3.11 and 2 at 3.13 Å)", "Pd3": "8 Mg (2 at 2.70, 4 at 2.76 and 2 at 2.86 Å), 2 Pd at 3.11 Å and 2 As at 3.18 Å", "As": "8 Mg (4 at 2.78 and 4 at 2.81 Å) and 4 Pd at 3.18 Å"}, "lowest_mixture_of_other_formulas": [{"formula": "MgPd", "space_group": "Pm-3m", "share_of_atoms": 0.741, "formation_energy_eV_per_atom": -0.717, "structure_is_from": "the Materials Project"}, {"formula": "Mg3As2", "space_group": "Ia-3", "share_of_atoms": 0.185, "formation_energy_eV_per_atom": -0.794, "structure_is_from": "the Materials Project"}, {"formula": "Mg2Pd5As", "space_group": "Pbam", "share_of_atoms": 0.074, "formation_energy_eV_per_atom": -0.615, "structure_is_from": "Alexandria"}], "energy_above_that_mixture_meV_per_atom": 70}, "notes_on_the_results": {"notes": ["No lower state came from starting with parallel spins."]}, "run_times": {"relaxation_and_ground_state": ["The learned potential PET-MAD, first guess at the structure, which DFT may not use (12 atoms): 14 s on 4 vCPUs (AMD EPYC).", "r²SCAN single point, 4 runs (12 atoms): from 10 s (160 k-points, light settings) to 16 s (160 k-points, spin-polarised, light settings) on 4 vCPUs (AMD EPYC), summing to 53 s.", "r²SCAN single point (12 atoms, 480 k-points): 14 s on 16 vCPUs (AMD EPYC).", "r²SCAN relaxation (12 atoms, 192 k-points, 5 steps): 13 s on 16 vCPUs (AMD EPYC).", "r²SCAN single point with band energies (12 atoms, 243 k-points, bands at 193 k-points): 18 s on 16 vCPUs (AMD EPYC).", "Together these used 16 vCPU-minutes."]}}